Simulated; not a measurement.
{"fragment": "RuCl4", "formula": "RuCl4", "covered_by": "C2H5*, 5 in the cell, or 4.7 a nm²", "face": "RuAl(100)", "about": "Part of a network of reactions for the thermal atomic layer deposition of RuAl on itself. The slab was cut from the crystal at rev-vdW-DF2's lattice (a = 2.993 Å), and is 8.8 Å thick, with its lowest 57% of atoms held and Al outermost. In rev-vdW-DF2 it had the lowest surface energy of 8 endings of 5 low-index faces that aren't polar, each in its smallest cell, at chemical potentials midway between those of the film's equilibria with its two neighbouring solids. In rev-vdW-DF2's tests of this slab with Cl, CO and an adatom, a finer k-mesh than the energies' moved an energy of adsorption by up to 0.02 eV (0.9%), a wider cell (where the site was the same) by 0.02 eV (0.9%), and more held layers by 0.02 eV (1.2%), where the percentages are of those energies' mean size.", "method": "Plane-wave PAW DFT in our DFT code. rev-vdW-DF2 made the structures and vibrations, from starts that learned potentials proposed, and r²SCAN+rVV10, optB88-vdW and RPBE are single points on those structures. optB88-vdW is close kin to rev-vdW-DF2, so their agreement shows little. RPBE has no dispersion, so it binds large fragments too weakly, to the slab and to each other. A star marks what is adsorbed. Energies are electronic, with no zero-point energy unless they say so. PET-MAD ran with D3 dispersion. The slab is Al48Ru36, with its lowest 48 atoms held, in a cell of 1.07 nm² by 27.5 Å, with a dipole correction. Its k-mesh is 2×2 shifted for structures and 3×3 for energies, which are extrapolated from a Gaussian smearing of 0.2 eV. Each energy had a search for lower electronic states. rev-vdW-DF2's also tested for a magnet, and the other methods have spin only where it found one. In a bond or a structure the slab's atoms are marked (s) and the layer's (l), and z is from the slab's highest atom under the layer alone. Atoms count as bonded within 1.22 times the sum of their covalent radii plus 0.1 Å, and hollows of different stacking aren't told apart. Wavenumbers are with the slab held still, so by the reduced mass the stretch of a bond to one of its atoms is too low, by up to about half where that atom is much the lighter. The layer is held still too, so the stretch of a heavy atom's bond to one of its light atoms can be several times too low. The layer's copies are spectators, and whatever the equation names is added to them. Every structure has that same count, which stay whole on the slab but are arranged anew, and its energy is taken against the layer alone, as its own search arranged it, which needn't be the lowest way. What is added can squeeze the spectators into the rest of a small cell, which can cost more than on a wide face at this coverage. Only a metal atom that is added, bare or in a complex, may bond to spectators, and not if one of its ligands is their like. Any other bond to one counts as another species, and so as another step. Whether such a layer would form, or last at a process's temperature, isn't tested here.", "the_layer_alone_in_rev-vdW-DF2": {"copies_by_their_bonds": {"C to 1 Al": 5}}, "known_errors": ["Against 9 binding energies of H, O and small molecules on Ru, Rh and Ir, derived from measurements, the mean absolute error was 0.33 eV (29% of the mean size) in rev-vdW-DF2, 0.49 (43%) in r²SCAN+rVV10, 0.33 (29%) in optB88-vdW and 0.29 (25%) in RPBE. In rev-vdW-DF2, all of them were too strong. RPBE's error is mostly that of NH₃ and two alkanes, which it binds too weakly or not at all. In rev-vdW-DF2, 7 differences between them of over 0.2 eV (0.61 on average) were 25% off, and 100% had the right sign. So rev-vdW-DF2 missed our pass mark (0.2 eV and 25%, with differences under 50% off and 85% right in sign). Trends between faces are barely tested. No measured case had a halogen, a precursor or a large ligand, or was on Mo or a compound.", "In all 26 whole reactions that were checked against tabulated enthalpies (of metal halides, carbonyls and RuO₄), all four methods put the way from the gaseous precursor to the film too far uphill, by a mean 1.6 to 1.9 eV a molecule (47% to 57% of the mean size). Their spread doesn't show this error, and how it's shared among the steps is unknown.", "That check is of clean faces. Among spectators only two values were checked, water's binding among O on Ru and CO's barrier to burning among O on Rh (with 0.44 of a layer, against the measured 0.5), and the mean absolute error was 0.18 eV (20% of the mean size) in rev-vdW-DF2, 0.33 (37%) in r²SCAN+rVV10, 0.18 (21%) in optB88-vdW and 0.27 (30%) in RPBE. These are too few for a pass.", "A lower arrangement may exist. A fragment that is no step's reactant has seldom had such a start.", "Of 161 random states and tops on covered faces, a search twice as long from another seed found one lower by over 0.1 eV for 29 (18%), by 1.12 eV at most, and only a higher one for 25. It found one for 1 of the 2 that had none.", "In 14 random cases with no spin in the narrower cells, VASP's r²SCAN+rVV10 gave the saddles' heights over their two ends within 0.008 eV of this program's on average (1.0% of their mean size), and 0.04 eV at worst."], "search": "The learned potential PET-MAD relaxed 56 starts, and then 32 changes to the lowest. The starts brought the free molecule down onto the layer or into a hole in it, or took its poses from the clean face, so a lower form may lie behind a barrier. Another learned potential relaxed the lowest again. DFT relaxed 3 of the proposed structures.", "reaction": "RuCl4(g) → RuCl4*", "its_energy_eV": {"covered": {"rev-vdW-DF2": -4.28, "r²SCAN+rVV10": -4.55, "optB88-vdW": -4.36, "RPBE": -1.74, "range": "2.81 eV, 75% of their mean size (0.27 eV without RPBE)", "signs": "agree"}, "clean": {"rev-vdW-DF2": -6.84, "r²SCAN+rVV10": -7.04, "optB88-vdW": -6.94, "RPBE": -5.5}}, "rise_from_the_clean_face_eV": {"rev-vdW-DF2": 2.55, "r²SCAN+rVV10": 2.5, "optB88-vdW": 2.58, "RPBE": 3.76, "range": "1.26 eV, 44% of their mean size (0.08 eV without RPBE)", "signs": "agree"}, "entrance": "PET-MAD pressed the molecule through the layer onto the slab and lifted it off in several ways, and DFT relaxed only the highest point of the lowest one or two, with the height of its centre held and springs that keep its bonds from stretching far, which can raise it. A point whose layer then moved by over 0.8 Å is passed over, so the easiest way in may be lower. It lay 5.8 Å from the slab, and at -0.36 eV against the free molecule in rev-vdW-DF2. So no clear barrier over the gas was seen, but the potential may hide one further in. The layer moved by up to 0.5 Å in that relaxation, so a point further in may lie higher.", "in_rev-vdW-DF2": {"bonded": "Ru to 4 Al; Cl to 1 Al (×4)", "bonded_on_the_clean_face": "Ru to 4 Al; Cl to 1 Al (×4)", "bonds_to_the_slab_Å": {"Ru1–Al(s)": [2.74, 2.74, 2.85, 2.86], "Cl2–Al(s)": [2.24], "Cl3–Al(s)": [2.26], "Cl4–Al(s)": [2.29], "Cl5–Al(s)": [2.26]}, "own_bonds_Å": {"Ru1–Cl2": 2.35, "Ru1–Cl3": 2.38, "Ru1–Cl4": 2.38, "Ru1–Cl5": 2.35}, "bader_charge_e": -2.59, "bader_charges_e": {"Ru1": 0.13, "Cl2": -0.68, "Cl3": -0.69, "Cl4": -0.67, "Cl5": -0.68}, "work_function_eV": {"the_layer_alone": 4.18, "with_it": 4.82}, "to_the_nearest_spectators_Å": ["Cl2–H(l) 2.53", "Cl5–H(l) 2.54", "Cl2–H(l) 2.55"], "structure_Å": "Ru1 0.00 0.00 1.62; Cl2 -2.31 -0.20 2.03; Cl3 0.23 -2.33 2.07; Cl4 -0.26 2.32 2.06; Cl5 2.30 0.22 2.03; Al(s) 0.33 -2.19 -0.18; Al(s) -0.47 1.99 -0.20; Al(s) 2.03 0.29 -0.20; Al(s) -2.13 -0.49 -0.19; H(l) -4.30 -0.13 3.59; H(l) 2.36 2.32 3.47; H(l) -2.28 -2.47 3.19"}, "notes": ["Each method takes the free molecule at its own lowest spin, with 0 unpaired electrons in rev-vdW-DF2, but 4 in r²SCAN+rVV10. On the surface they all began from rev-vdW-DF2's spin, so one that favours another may bind it too weakly, by up to several tenths of an eV."], "run_times": ["a search for a fragment's layers with the learned potential PET-MAD (168 atoms): 5,379 s on 16 vCPUs (AMD EPYC).", "anneals by molecular dynamics, and relaxations with a learned potential, and not DFT (119 atoms): 112 s on one shared H100.", "relaxations with a learned potential, and not DFT, 2 runs (119 to 124 atoms): 1 s each on one shared H100.", "rev-vdW-DF2 relaxation of a slab in our DFT code, 8 runs (119 to 124 atoms): 69 to 563 s each on 16 vCPUs (AMD EPYC, Intel Xeon).", "rev-vdW-DF2 single point on a slab in our DFT code, with a search for lower electronic states, 6 runs (119 to 124 atoms): 23 to 878 s each on 16 vCPUs (AMD EPYC, Intel Xeon).", "a search for a fragment's poses with the learned potential PET-MAD (89 atoms): 289 s on 16 vCPUs (AMD EPYC).", "a search for a fragment's poses among spectators with the learned potential PET-MAD (124 atoms): 1,611 s on 16 vCPUs (Intel Xeon).", "r²SCAN+rVV10 single point on a slab in our DFT code, with a search for lower electronic states, 4 runs (119 to 124 atoms): 138 to 579 s each on 16 vCPUs (AMD EPYC, Intel Xeon).", "optB88-vdW single point on a slab in our DFT code, with a search for lower electronic states, 4 runs (119 to 124 atoms): 61 to 140 s each on 16 vCPUs (AMD EPYC, Intel Xeon).", "RPBE single point on a slab in our DFT code, with a search for lower electronic states, 4 runs (119 to 124 atoms): 37 to 92 s each on 16 vCPUs (AMD EPYC, Intel Xeon).", "rev-vdW-DF2 force constants of an adsorbate by finite differences in our DFT code (124 atoms): 873 s on 16 vCPUs (Intel Xeon).", "rev-vdW-DF2 relaxation with a molecule's height held in our DFT code, with the learned potential PET-MAD choosing the steps, 2 runs (124 atoms): 332 to 600 s each on 16 vCPUs (Intel Xeon)."]}